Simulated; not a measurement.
{"formula": "Mn2SnTe4", "space_group": "Pnma", "property": "Mössbauer parameters", "of": {"nucleus": "119Sn"}, "method": {"name": "r²SCAN+rVV10", "program": "dft", "known_error": "In our tests its isomer shifts missed 27 measured ones by 0.12 mm/s on average, and its splittings were typically a quarter off, and too large for tin(II)."}, "notes": ["The parameters are for atoms at rest. Velocities are for the γ ray of 23.87 keV. The splitting has the sign of eQVzz, for the excited level's tabulated quadrupole moment Q of −132 mb (Stone, IAEA, INDC(NDS)-0833, 2021).", "The hyperfine field rests on the calculated magnetic order, leaves out its orbital and dipolar parts, and isn't given as a value. At Sb in Pd₂MnSb it was 15% too large (Phys. Rev. C 13, OSTI 7362589).", "The isomer shift is against CaSnO₃ or SnO₂, from the density at the nucleus by a straight line that is fitted to the measured shifts of 27 sites. How well it ranks similar crystals hasn't been tested.", "Spin–orbit coupling is left out, which can move the gradients at and beside Sn and Te. In our tests it moved some heavy elements' by next to nothing, and Bi's in Bi₂Se₃ by over half.", "The gradients are those of the magnetic state, whose order, uneven filling of the orbitals or slight distortion can give a site a gradient or an asymmetry that the structure's symmetry forbids.", "The remaining notes are on the crystal's structure and ground state.", "r²SCAN+rVV10 can give a metal moments that are too large, or that the real one lacks, and can choose the wrong order."], "caution": "The crystal's structure or ground state is in some doubt; see the notes after the results.", "structure": {"cell": {"a": 14.5, "b": 8.381, "c": 6.986}, "sites": [["Mn", "4a", 0, 0, 0], ["Mn", "4c", 0.2347, 0.25, 0.5046], ["Sn", "4c", 0.4141, 0.25, 0.9158], ["Te", "4c", 0.0846, 0.25, 0.7621], ["Te", "4c", 0.4089, 0.25, 0.309], ["Te", "8d", 0.1706, 0.0051, 0.2353]], "relaxed_in": "r²SCAN+rVV10", "starting_structure": "a calculated one from the Alexandria database"}, "values": {"sites": {"Sn": {"isomer_shift_mm_per_s": 1.96, "quadrupole_splitting_mm_per_s": 0.07, "Vzz_1e21_V_per_m2": -0.78, "asymmetry": 0.39, "Vzz_axis": "along c (towards a neighbouring Te)", "contact_hyperfine_field_T": null}}}, "ground_state": {"method": "r²SCAN+rVV10", "program": "dft", "energy_above_hull_meV_per_atom": 55, "magnetic_order": "ferrimagnetic"}, "notes_on_the_results": {"notes": ["At Sn the calculation gives a contact hyperfine field of size 0.8 T.", "By Löwdin's projections, Sn's valence shell holds 1.41 s and 2.26 p electrons, of which the p orbital along the axis of Vzz holds 0.76 electrons, and the two across it 0.75 each on average. These counts move charge from anions to cations, so they compare only between sites with like neighbours, and to about 0.03 electron. In our tests an imbalance of under 0.2 electron followed the gradient poorly. In a few test crystals an s electron was worth about +3.6 mm/s of shift, and a p electron −0.4.", "The remaining notes are on the crystal's structure and ground state.", "The crystal's relaxation moved far from the starting structure.", "Its opposed Mn moments are equal, as in an antiferromagnet, and it counts as ferrimagnetic only because no symmetry relates their sites.", "A non-collinear magnetic order, of which none was calculated, is likely to be lower."]}, "run_times": {"this_property": ["r²SCAN+rVV10 single point with electric field gradients, 2 runs (28 atoms, spin-polarised): 2.8 min (64 k-points) and 3.9 min (120 k-points) on 16 vCPUs (Intel Xeon).", "r²SCAN+rVV10 single point (28 atoms, 108 k-points, spin-polarised): 4.5 min on 16 vCPUs (Intel Xeon).", "Together these used 3.0 vCPU-hours."]}}